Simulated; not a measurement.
{"formula": "CdUO4", "space_group": "Cmmm", "property": "Seebeck coefficient against doping and temperature", "of": {"carriers": "electrons"}, "method": {"name": "Boltzmann equation at a constant relaxation time, on HSE06's bands with spin–orbit coupling, as our own script fitted them to its levels and r²SCAN's", "program": "The DFT code and BoltzTraP2 26.3.1", "known_error": "In our only tests with gaps over 1 eV in r²SCAN, on three oxides and TiCoSb, whose gaps reach 2.2 eV, it fell short of all 14 measured coefficients, typically by a third."}, "notes": ["BoltzTraP2 interpolated the bands from 175 k-points that symmetry leaves distinct, and misses further points near the edges by about 1 meV.", "Each mass is that of one parabolic band with as many electrons and the same conductivity or Seebeck coefficient.", "The values without an axis are for grains of all orientations side by side.", "While one sign of carrier conducts, the coefficient depends on how the relaxation time changes with energy, and not on its length. The second set of values has scattering in proportion to the density of states, which in doped crystals missed measurements by more, nearly always falling short, and sometimes had the wrong sign.", "Doping only moves the Fermi level in the static crystal's bands, which is crude at 10²¹ per cm³. Phonon drag and polarons are left out, and whether the crystal can be so doped or so heated isn't calculated.", "The remaining notes are on the crystal's structure and ground state.", "Where empty 5f levels set the gap, that in r²SCAN can be far narrower than a hybrid functional's, and we haven't tested it against measurement.", "With spin–orbit coupling a gap in r²SCAN is usually too narrow, so it needn't be nearer the real one than the gap without."], "caution": "Some of these results are doubtful; see the notes after them.", "values": {"net_doping_per_cm3": [1e+18, 1e+19, 1e+20, 1e+21], "seebeck_coefficient_microvolt_per_K": {"300 K": [-791, -593, -396, -209], "600 K": [-845, -647, -449, -249], "900 K": [-858, -660, -461, -260]}, "seebeck_coefficient_with_scattering_by_density_of_states_microvolt_per_K": {"300 K": [-697, -499, -304, -142], "600 K": [-807, -609, -411, -219], "900 K": [-838, -639, -441, -243]}, "seebeck_coefficient_by_axis_microvolt_per_K": {"a": {"300 K": [-739, -541, -344, -158], "600 K": [-804, -606, -408, -209], "900 K": [-828, -630, -431, -231]}, "b": {"300 K": [-769, -571, -374, -183], "600 K": [-821, -623, -424, -224], "900 K": [-838, -640, -441, -240]}, "c": {"300 K": [-798, -600, -403, -216], "600 K": [-850, -651, -453, -253], "900 K": [-861, -662, -464, -263]}}, "conductivity_over_relaxation_time_1e18_per_ohm_m_s": {"300 K": [0.0062, 0.062, 0.61, 5.7], "600 K": [0.0044, 0.044, 0.44, 4.2], "900 K": [0.0033, 0.033, 0.33, 3.2]}, "conductivity_over_relaxation_time_by_axis_1e18_per_ohm_m_s": {"a": {"300 K": [0.0016, 0.015, 0.15, 1.2], "600 K": [0.00075, 0.0075, 0.074, 0.67], "900 K": [0.00048, 0.0048, 0.048, 0.44]}, "b": {"300 K": [0.0014, 0.014, 0.14, 1.2], "600 K": [0.00081, 0.0081, 0.081, 0.75], "900 K": [0.00055, 0.0055, 0.055, 0.52]}, "c": {"300 K": [0.016, 0.16, 1.5, 15], "600 K": [0.012, 0.12, 1.2, 11], "900 K": [0.009, 0.09, 0.89, 8.6]}}, "fermi_level_above_the_conduction_band_bottom_eV": {"300 K": [-0.17, -0.11, -0.05, 0.02], "600 K": [-0.4, -0.28, -0.16, -0.04], "900 K": [-0.65, -0.47, -0.29, -0.11]}, "conductivity_mass_in_electron_masses": {"300 K": [4.6, 4.6, 4.6, 5.0], "600 K": [6.4, 6.4, 6.4, 6.7], "900 K": [8.5, 8.5, 8.5, 8.8]}, "seebeck_mass_in_electron_masses": {"300 K": [10, 10, 10, 10], "600 K": [7.6, 7.6, 7.6, 7.3], "900 K": [5.6, 5.6, 5.6, 5.3]}, "highest_power_factor_over_relaxation_time_1e10_W_per_m_K2_s": {"300 K": 25, "600 K": 26, "900 K": 22}, "doping_at_that_power_factor_per_cm3": {"300 K": 1e+21, "600 K": 1e+21, "900 K": 1e+21}, "seebeck_coefficient_at_that_power_factor_microvolt_per_K": {"300 K": -209, "600 K": -249, "900 K": -260}, "gap_of_these_bands_eV": 3.46}, "structure": {"cell": {"a": 6.871, "b": 7.059, "c": 3.526}, "sites": [["Cd", "2a", 0, 0, 0], ["U", "2c", 0.5, 0, 0.5], ["O", "4h", 0.217, 0, 0.5], ["O", "4i", 0, 0.32, 0]], "relaxed_in": "r²SCAN", "starting_structure": "a measured one from the Crystallography Open Database"}, "ground_state": {"method": "r²SCAN", "program": "dft", "energy_above_hull_meV_per_atom": 0, "magnetic_order": "none"}, "notes_on_the_results": {"notes": ["The bands are r²SCAN's, corrected by a fit to HSE06's own levels at 64 k-points. Near the edges the fit misses a point that is left out of it by about 6 meV, on average.", "The bands have a gap of 3.46 eV, against a gap of 1.90 eV in r²SCAN with spin–orbit coupling. HSE06 places f bands only roughly, so these results would be unreliable if the narrow f bands of U lay near a band edge, which this calculation doesn't tell.", "Within 0.3 eV of their bottom, the conduction bands have minima at the zone-boundary point k = (0, 1, 0.5) (one valley) and at the zone-boundary point k = (0, 1, 0) (one valley, 0.02 eV higher). Here k is in the reciprocal axes of the conventional cell. Valleys with a barrier of under 15 meV between them count as one.", "The electrons are so heavy that their band is probably the f band of U, so these values are unreliable.", "The highest power factor is sought among the dopings of 10¹⁷ to 10²¹ per cm³ that give the coefficient the carriers' own sign, and leave the Fermi level within 0.5 eV of the gap. At 300, 600 and 900 K it is still rising at one of those limits."]}, "run_times": {"this_property": ["r²SCAN+SOC single point with band energies, 3 runs (6 atoms, 120 k-points): from 5 s (bands at 84 k-points) to 10 s (bands at 80 k-points) on 16 vCPUs, summing to 21 s.", "r²SCAN+SOC single point with band energies (6 atoms, 120 k-points, bands at 16 k-points): 8 s on 4 vCPUs (AMD EPYC).", "Gaussian-process model of a hybrid's correction to the bands, 3 runs: 1 to 2 s each on 4 vCPUs (AMD EPYC), summing to 5 s.", "HSE06+SOC single point with band energies, 2 runs (6 atoms, 54 k-points, light settings): 2.5 min (bands at 20 k-points) and 2.8 min (bands at 28 k-points) on 16 vCPUs (AMD EPYC).", "BoltzTraP2, band interpolation and Boltzmann transport (6 atoms, 8 bands, 175 irreducible k-points): 8 s on 4 vCPUs (AMD EPYC).", "BoltzTraP2, band interpolation and search for valleys (6 atoms, 8 bands, 175 irreducible k-points): 3 s on 4 vCPUs (AMD EPYC).", "Together these used 93 vCPU-minutes."]}}